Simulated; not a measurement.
{"material": "amorphous Si₇₂C₂₈ at 2.301 g/cm³", "nominal_atomic_percent": {"C": 28.0, "Si": 72.0}, "how_its_cells_were_made": "Learned potentials (NEPs) cooled 6 melts of about 100 atoms (starting temperature 2900 to 3200 K) at 6.5 to 27 K/ps, at the stated density. Of several coolings of each, the amorphous one of lowest energy was annealed by the learned potential PET-MAD. The amorphous ones were 5 from the NEP fitted to PBEsol. VASP, in r²SCAN+rVV10 without spin, then relaxed each glass's atoms at 0 K. Springs hindered gas molecules from forming while it was hot. The density is an input. So fast a quench leaves far more dangling bonds than a real film has, and the composition may really crystallise or unmix.", "remarks": ["Some of these results are doubtful; see the notes after them."], "cell": "Number 3 of 5. One cell's values scatter about the glass's.", "atoms_in_the_cell": {"C": 28, "Si": 72}, "structure": {"method": "A learned potential's quench, last relaxed in r²SCAN+rVV10 by our DFT code.", "cubic_cell_side_angstrom": 11.939, "positions_angstrom": {"C": [[11.34, 9.23, 0.79], [4.72, 7.05, 1.65], [0.2, 7.99, 6.36], [11.38, 8.8, 3.87], [5.07, 7.47, 10.51], [6.74, 9.07, 0.49], [6.27, 4.65, 9.7], [6.55, 9.86, 9.2], [7.0, 5.53, 3.15], [8.96, 7.21, 5.19], [9.19, 7.49, 2.19], [5.1, 1.97, 10.4], [11.24, 5.58, 3.96], [5.16, 4.19, 0.77], [2.34, 8.24, 11.77], [6.43, 0.2, 0.94], [4.18, 10.7, 11.08], [7.45, 6.12, 0.1], [7.08, 2.68, 2.7], [7.72, 0.7, 9.54], [6.55, 8.6, 3.58], [9.69, 4.33, 1.66], [7.89, 7.11, 9.07], [2.11, 6.74, 4.07], [11.93, 6.19, 0.87], [8.8, 10.54, 2.45], [7.84, 2.96, 11.71], [4.17, 10.06, 2.04]], "Si": [[7.72, 1.73, 4.23], [11.65, 11.68, 10.14], [8.77, 4.71, 0.07], [2.09, 2.28, 8.45], [10.51, 5.96, 2.18], [10.79, 6.1, 11.22], [3.94, 6.72, 3.42], [7.89, 8.75, 8.38], [6.15, 1.3, 8.91], [4.87, 0.52, 11.72], [3.58, 1.42, 1.89], [7.64, 10.69, 0.74], [1.42, 0.01, 8.45], [8.75, 5.55, 6.14], [10.89, 7.21, 4.87], [8.57, 2.21, 10.14], [1.13, 4.65, 1.3], [3.36, 4.59, 0.06], [11.34, 5.7, 8.99], [11.27, 9.64, 5.64], [5.02, 10.33, 8.0], [4.22, 8.33, 6.86], [3.18, 10.53, 9.41], [1.65, 0.73, 3.63], [5.65, 9.25, 10.8], [5.1, 0.47, 6.77], [4.02, 7.08, 8.95], [11.9, 3.34, 8.43], [6.69, 6.4, 10.3], [7.94, 10.96, 10.01], [10.92, 2.11, 10.41], [8.84, 8.99, 5.97], [8.22, 7.77, 0.54], [10.12, 4.2, 4.8], [6.24, 11.9, 4.62], [10.18, 8.45, 11.35], [0.03, 7.95, 8.33], [9.05, 5.81, 8.42], [2.11, 8.37, 9.75], [1.15, 5.09, 3.71], [7.89, 7.18, 3.56], [1.27, 8.41, 3.28], [6.09, 3.44, 11.19], [3.8, 6.98, 11.91], [11.26, 3.02, 0.98], [5.55, 8.73, 1.91], [0.8, 7.91, 0.94], [0.4, 10.9, 0.45], [7.65, 10.08, 4.05], [5.23, 3.16, 2.4], [7.34, 3.54, 6.31], [3.58, 3.14, 10.0], [5.05, 4.06, 6.32], [5.3, 4.92, 4.05], [4.67, 4.78, 8.65], [6.11, 5.74, 1.39], [4.94, 8.47, 4.62], [0.44, 0.0, 6.01], [7.75, 3.87, 8.71], [7.67, 1.68, 1.25], [1.98, 7.77, 5.69], [2.98, 10.03, 0.46], [1.62, 2.84, 4.87], [3.17, 10.02, 3.68], [10.2, 9.12, 2.37], [5.15, 11.75, 2.4], [3.43, 2.32, 6.44], [9.35, 0.46, 2.59], [10.25, 9.7, 9.39], [8.33, 4.08, 3.0], [11.68, 0.78, 2.03], [11.52, 2.5, 6.1]]}}, "density": {"method": "It's an input.", "g_per_cm3": 2.3}, "pressure": {"method": "The static pressure at that density, in r²SCAN+rVV10 by our DFT code.", "known_error": "It was within 1.5 GPa of VASP's in 19 films. It depends on the quench, and isn't a prediction of a deposited film's stress.", "gpa": -9.4}, "thermal_conductivity": {"method": "Calculated by the harmonic theory of Allen and Feldman, in r²SCAN+rVV10 without spin, by our plane-wave PAW DFT code. That relaxed the cell's atoms again at its volume, to 0.003 eV/Å, and found its force constants by perturbation theory, at 500 eV and the k-point (¼, ¼, ¼). They were interpolated to 4×4×4 wavevectors, with the long-ranged forces of the Born charges. A mode's diffusivity sums its couplings to the others by the heat flux, and we gave that sum's delta function a Gaussian's standard deviation of 1.2 meV, which is four spacings of the lower half of the modes. The modes have Bose–Einstein statistics, and the structure is frozen at every temperature. Anharmonicity, the long free paths of sound waves, any electrons' heat and a film's interfaces are left out.", "known_error": "It failed its check, and can read far too low. For 17 films of silicon nitride, silicon and carbon at room temperature, it gave a median 0.7 of the measured value, and 0.4 to 1.0 for eight in ten. It told them apart no better than one constant does. Hydrogenated silicon came out at a third of the measured value, and a bulk diamond-like carbon at under a tenth. Three carbon films read 0.8 to 1.5 at room temperature, and 0.4 to 0.9 at 100 K.", "cautions": ["Some of these results are doubtful; see the notes after them."], "at_300_k_w_per_m_k": 0.776, "along_x_y_and_z_at_300_k_w_per_m_k": [0.722, 0.852, 0.754], "by_temperature_w_per_m_k": {"100 K": 0.408, "150 K": 0.575, "200 K": 0.675, "250 K": 0.737, "300 K": 0.776, "400 K": 0.822, "500 K": 0.845, "600 K": 0.859}, "notes_on_the_results": {"cautions": ["In this cell, halving or doubling the Gaussian changes the value at 100 K by 17%."]}}, "dielectric_response": {"method": "Perturbation theory in r²SCAN+rVV10 by our DFT code, on a shifted 2×2×2 mesh, with the ions' part from the harmonic modes at Γ. One soft mode can dominate that part in a cell.", "known_error": "These weren't checked against measurements, and defect levels in a quenched cell's gap can inflate them. In 16 cells the electronic constant was a median 7% above that of a method in VASP, and the static one 11%.", "electronic_dielectric_constant": 14.4, "static_dielectric_constant": 18.2, "mean_born_charges_e": {"C": -3.13, "Si": 1.22}}, "notes_on_the_results": {"remarks": ["1 of the 6 melts ended with crystallites or stacked layers, and is left out.", "The cells that count have small voids, as 2% of their volume lies over 2.5 Å from any atom."]}, "run_times": ["r²SCAN+rVV10 relaxation, perturbation theory with a field and Allen–Feldman sums in our DFT code (100 atoms): 713 s on 16 vCPUs (AMD EPYC)."]}